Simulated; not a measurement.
{"formula": "MnFeTi2O6", "space_group": "P1", "property": "orbital make-up of the electronic states", "method": {"name": "r²SCAN+U (U = 1.7 eV on Mn, 2.5 eV on Fe and 1.4 eV on Ti), with Löwdin's projections of the states", "program": "our DFT code", "known_error": "In our tests on eleven compounds of Cr to Ni, VASP's U, which acts on other orbitals than our DFT code's, gave the d states 1 to 9 points more of the valence edge, in one made the lowest empty state another band's, and moved the d states' centre up by up to 0.4 eV and the anion's p down by up to 0.6 in the five where those were compared, while another choice of orbitals often changes a share by 10 to 60% of itself."}, "notes": ["Our DFT code projects the states on free atoms' orbitals, made orthogonal by Löwdin's method, and our own script averages over energy, so counts and shares are approximate.", "A shell's centre is the mean energy of the middle 80% of its filled states, over all its element's atoms, and its marks are the means around their 10% and 90% points. Its count includes its share of the bonds, so a formally empty shell has one too.", "What a shell has below the lowest energy that is counted, as in the 2s bands of N, O and F, is left out, so its count can be short.", "Energies are from the valence-band top, and states are counted down to −12 eV. A shell may have gaps between its marks, so its centre is a mean and needn't be a level. Weight in a distant band can pull a mark far out, and the centre too.", "The U lowers the filled states of the shell that it acts on and raises the empty ones, so these figures depend on its size.", "The shares of the highest filled and the lowest empty state are means over any states that are degenerate with them. Those within 0.3 eV can differ, since a flatter band nearby can outweigh that state.", "The rest of the states lies in shells that aren't named, such as most elements' outer s, or in no orbital, as between the atoms. Most metals' empty p shells aren't projected on, so their neighbours' counts and shares take in part of that weight.", "The remaining notes are on the crystal's structure and ground state.", "In our tests on oxides, the gap in r²SCAN with a U missed measured ones by 0.5 eV on average, and was about as often too wide as too narrow.", "r²SCAN+U can choose the wrong magnetic order, or give one to a crystal that really has none."], "caution": "The crystal's structure or ground state is in some doubt; see the notes after the results.", "values": {"filled_shells": {"Mn 3d": {"electrons_per_atom": 5.1, "centre_eV": -2.75, "lower_mark_eV": -5.4, "upper_mark_eV": -0.7}, "Fe 3d": {"electrons_per_atom": 6.1, "centre_eV": -3.42, "lower_mark_eV": -6.0, "upper_mark_eV": -0.3}, "Ti 3d": {"electrons_per_atom": 1.9, "centre_eV": -4.56, "lower_mark_eV": -6.2, "upper_mark_eV": -1.9}, "O 2p": {"electrons_per_atom": 5.0, "centre_eV": -4.03, "lower_mark_eV": -6.0, "upper_mark_eV": -2.0}}, "shares_within_0.3_eV_of_the_valence_band_top_percent": {"Fe 3d": 85, "O 2p": 9, "Ti 3d": 3, "Mn 3d": 2, "the rest": 1}, "shares_within_0.3_eV_of_the_conduction_band_bottom_percent": {"Ti 3d": 79, "O 2p": 11, "Fe 3d": 5, "Mn 3d": 2, "the rest": 4}, "shares_of_the_highest_filled_state_percent": {"Fe 3d": 83, "O 2p": 11, "Mn 3d": 2, "Ti 3d": 2, "the rest": 1}, "shares_of_the_lowest_empty_state_percent": {"Ti 3d": 80, "O 2p": 8, "Fe 3d": 5, "Mn 3d": 2, "the rest": 5}}, "structure": {"cell": {"a": 5.111, "b": 5.114, "c": 5.552, "alpha": 91.15, "beta": 116.32, "gamma": 119.56}, "sites": [["Mn", "1a", 0, 0, 0], ["Fe", "1a", 0.4272, 0.7105, 0.1435], ["Ti", "1a", 0.0097, 0.5025, 0.5165], ["Ti", "1a", 0.425, 0.2095, 0.6349], ["O", "1a", 0.214, 0.7911, 0.3442], ["O", "1a", 0.2371, 0.9198, 0.8094], ["O", "1a", 0.4953, 0.5729, 0.8197], ["O", "1a", 0.5533, 0.4064, 0.348], ["O", "1a", 0.8862, 0.3109, 0.808], ["O", "1a", 0.9438, 0.1364, 0.3464]], "relaxed_in": "r²SCAN+U (U = 1.7 eV on Mn, 2.5 eV on Fe and 1.4 eV on Ti)", "starting_structure": "a calculated one from the Materials Project"}, "ground_state": {"method": "r²SCAN+U", "program": "our DFT code", "energy_above_hull_meV_per_atom": 0, "magnetic_order": "antiferromagnetic"}, "notes_on_the_results": {"notes": ["The remaining notes are on the crystal's structure and ground state.", "The electrons with a U may settle in several states, and this is the lowest that a search found in this cell."]}, "run_times": {"this_property": ["Our DFT code, r²SCAN+U single point with density of states (20 atoms, 100 k-points, 880-point k-mesh for the density of states, spin-polarised): 5.0 min on 16 vCPUs (AMD EPYC)."]}}